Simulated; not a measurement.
{"material": "amorphous Ni₆₄Zr₁₉Ti₁₇", "nominal_atomic_percent": {"Ni": 64.0, "Ti": 17.0, "Zr": 19.0}, "how_its_cells_were_made": "The learned potential PET-MAD-S 1.6 cooled 6 melts of about 100 atoms (starting temperature 1800 to 2100 K) at 14 to 16 K/ps, with its pressure corrected to DFT's, to 45% of their starting temperature, and then to 300 K in a few ps. VASP, in r²SCAN at one k-point, without spin, then relaxed each glass's atoms and volume at 0 K. So fast a quench leaves more disorder than a real glass has, and the composition may really crystallise or unmix.", "cell": "Number 3 of 6. One cell's values scatter about the glass's.", "atoms_in_the_cell": {"Ni": 64, "Ti": 17, "Zr": 19}, "structure": {"method": "A learned potential's quench, relaxed in r²SCAN by VASP.", "cubic_cell_side_angstrom": 11.082, "positions_angstrom": {"Ni": [[5.36, 9.31, 6.56], [8.76, 0.63, 6.3], [1.6, 8.79, 8.15], [2.57, 6.72, 9.88], [9.56, 3.02, 1.08], [8.66, 5.61, 1.9], [8.29, 7.89, 2.81], [7.09, 2.05, 7.0], [1.17, 10.35, 4.21], [6.5, 5.51, 9.84], [8.33, 2.89, 10.05], [5.48, 1.17, 0.46], [9.71, 7.52, 0.65], [1.07, 3.05, 1.72], [9.37, 7.94, 5.06], [9.89, 4.57, 8.77], [10.95, 10.3, 6.57], [8.55, 1.51, 3.98], [5.08, 5.85, 0.84], [4.61, 4.05, 2.71], [5.27, 0.39, 7.72], [4.8, 7.47, 9.97], [4.84, 9.56, 0.26], [8.72, 9.35, 9.94], [2.33, 2.25, 6.02], [9.47, 2.28, 7.86], [1.16, 6.3, 7.47], [4.67, 4.7, 5.1], [8.6, 7.05, 9.27], [3.94, 9.41, 8.48], [1.42, 5.65, 2.88], [5.01, 6.93, 5.62], [1.83, 1.01, 0.18], [2.63, 9.02, 10.45], [5.51, 2.68, 9.07], [0.03, 9.18, 2.37], [7.77, 3.58, 2.73], [10.99, 5.15, 0.95], [1.84, 1.65, 3.65], [9.13, 9.87, 1.38], [1.92, 7.94, 3.28], [1.21, 7.46, 0.95], [5.31, 5.06, 7.37], [6.18, 9.53, 9.24], [9.36, 0.66, 10.93], [8.79, 5.69, 4.34], [0.66, 1.3, 7.65], [7.06, 10.39, 0.36], [3.66, 0.11, 4.06], [2.96, 4.58, 6.99], [3.81, 6.27, 3.18], [1.65, 4.49, 9.25], [10.01, 0.01, 8.62], [1.82, 10.97, 9.09], [10.4, 8.49, 8.22], [3.64, 2.74, 10.68], [5.64, 8.26, 2.59], [8.96, 3.71, 5.9], [7.05, 5.63, 5.91], [7.38, 10.09, 3.0], [2.57, 6.37, 5.23], [0.2, 5.71, 5.11], [4.21, 2.34, 4.43], [5.95, 1.95, 2.87]], "Ti": [[4.01, 0.25, 9.94], [3.54, 2.01, 1.95], [7.53, 4.15, 8.02], [8.79, 5.11, 10.8], [3.38, 7.23, 7.48], [4.69, 2.69, 6.74], [9.53, 10.09, 4.2], [10.53, 6.91, 2.9], [3.93, 8.71, 4.36], [2.65, 2.35, 8.52], [5.27, 10.67, 2.35], [2.41, 4.02, 4.27], [7.85, 1.19, 1.67], [6.92, 8.32, 4.82], [6.75, 3.35, 4.85], [3.6, 7.66, 1.21], [4.14, 4.9, 9.38]], "Zr": [[9.42, 6.32, 6.89], [6.37, 7.33, 7.95], [10.86, 0.82, 2.05], [0.01, 2.51, 10.12], [0.45, 3.83, 6.95], [7.06, 7.76, 0.32], [0.1, 6.65, 9.81], [6.23, 0.3, 5.15], [0.1, 9.72, 10.65], [10.95, 1.38, 5.24], [6.21, 3.57, 0.59], [6.42, 5.87, 3.19], [2.75, 10.81, 6.54], [8.29, 9.54, 7.25], [0.83, 8.22, 5.65], [7.36, 0.71, 9.29], [2.56, 4.86, 0.79], [2.41, 10.18, 1.83], [10.34, 3.86, 3.43]]}}, "density": {"method": "The volume that VASP's r²SCAN gave after the learned potential's quench.", "known_error": "Against 31 measured amorphous metals it was 3% high on average, and its root-mean-square error in a change was 9%.", "g_per_cm3": 7.69}, "resistivity": {"method": "Calculated by the Kubo–Greenwood formula, in r²SCAN without spin, by our plane-wave PAW DFT code, at 500 eV on a shifted 3×3×3 mesh. The formula's delta function is broadened to a half-width of 0.1 eV at 1/e of its height. The conductivity is averaged over the axes. The structure is VASP's relaxed one, with no thermal motion, so the temperature enters only by the Fermi function. Spin–orbit coupling, localisation beyond the cell, and a real sample's impurities, voids and surfaces are left out.", "known_error": "It narrowly missed our bar on 93 measured amorphous metals with under 40% of Mn, Fe and Co. It was about 10% low on average, and the root-mean-square error of the logarithm was 26% (32% among films), against 53% for one constant. By a split made afterwards, the 71 that are based on transition metals give 21% against 28%, with 83% of clearly different pairs in the right order, where our bar is 85%. All ten that measure over 300 µΩ cm came out at 0.4 to 0.7 of that. Only one of the 93 held nitrogen, and none was a boride or phosphide of an early transition metal.", "cautions": ["Some of these results are doubtful; see the notes after them."], "at_300_k_microohm_cm": 162.0, "at_other_broadenings_microohm_cm": {"0.05 eV": 170.0, "0.2 eV": 166.0, "0.4 eV": 168.0}, "notes_on_the_results": {"cautions": ["In this cell, Bragg reflections are stronger than in most of our glasses, and such partial order can lower the resistivity.", "Among the checked alloys that were calculated at 100 to 200 µΩ cm, one constant did as well as this method (22%), so a small difference from another such alloy may not be real."]}}, "density_of_states": {"method": "Our sums over the same levels, in r²SCAN without spin, by our plane-wave PAW DFT code, each broadened by exp(−x²/s²) with s = 0.15 eV, and counting both spins.", "known_error": "It wasn't checked against measurements. A measured Sommerfeld coefficient is larger than the bare one, by the electrons' coupling to vibrations and spins.", "at_the_fermi_level_per_ev_and_atom": 0.76}, "run_times": ["r²SCAN ground state and Kubo–Greenwood sums in our DFT code (100 atoms): 265 s on 16 vCPUs (AMD EPYC)."]}